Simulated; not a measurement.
{"formula": "TaNiB", "space_group": "Cmcm", "property": "orbital make-up of the electronic states", "method": {"name": "r²SCAN, with Löwdin's projections of the states", "program": "our DFT code", "known_error": "In our tests on 61 crystals, our DFT code and VASP agreed within 0.05 eV on a centre and 1 point on a share nine times in ten, but another choice of orbitals often changes a share by 10 to 60% of itself, and typically moves a centre by 0.1 eV, or by 0.3 for an early metal's d and 0.7 for a metal's p."}, "notes": ["Our DFT code projects the states on free atoms' orbitals, made orthogonal by Löwdin's method, and our own script averages over energy, so counts and shares are approximate.", "A shell's centre is the mean energy of the middle 80% of its filled states, over all its element's atoms, and its marks are the means around their 10% and 90% points. Its count includes its share of the bonds, so a formally empty shell has one too.", "Energies are from the Fermi level, and states are counted down to −12 eV, or −17 for Ta 5d and B 2p. A shell may have gaps between its marks, so its centre is a mean and needn't be a level. Weight in a distant band can pull a mark far out, and the centre too.", "Densities of states are of both spins, and are converged to about 5%, except beside narrow peaks and in dips. Those at the Fermi level are averaged over about 0.1 eV, so beside a steep edge they take in its tail.", "The rest of the states lies in shells that aren't named, such as most elements' outer s, or in no orbital, as between the atoms. Most metals' empty p shells aren't projected on, so their neighbours' counts and shares take in part of that weight.", "These states are calculated without spin–orbit coupling, which would split Ta 5d.", "The remaining notes are on the crystal's structure and ground state.", "A real form can lie above another if it is made at high pressure or temperature. DFT can also misrank two forms, as r²SCAN puts rutile above anatase, and hcp Co above bcc."], "caution": "The crystal's structure or ground state is in some doubt; see the notes after the results.", "values": {"filled_shells": {"Ta 5d": {"electrons_per_atom": 4.0, "centre_eV": -3.58, "lower_mark_eV": -7.5, "upper_mark_eV": -0.9}, "Ni 3d": {"electrons_per_atom": 8.8, "centre_eV": -2.09, "lower_mark_eV": -3.7, "upper_mark_eV": -0.8}, "B 2p": {"electrons_per_atom": 2.6, "centre_eV": -5.09, "lower_mark_eV": -9.4, "upper_mark_eV": -1.9}}, "states_at_the_fermi_level_per_eV_per_atom": 0.33, "mean_states_per_eV_per_atom_in_ranges_from_the_fermi_level": {"−1.5 to 0 eV": 0.93, "−0.3 to 0 eV": 0.39, "0 to 0.3 eV": 0.25, "0 to 1.5 eV": 0.34}, "shares_at_the_fermi_level_percent": {"Ni 3d": 44, "Ta 5d": 43, "B 2p": 5, "the rest": 8}, "states_at_the_fermi_level_per_eV_per_atom_of_its_element": {"Ta 5d": 0.43, "Ni 3d": 0.44, "B 2p": 0.054}}, "structure": {"cell": {"a": 3.266, "b": 13.212, "c": 3.053}, "sites": [["Ta", "4c", 0, 0.0989, 0.25], ["Ni", "4c", 0, 0.2958, 0.25], ["B", "4c", 0, 0.4646, 0.25]], "relaxed_in": "r²SCAN", "starting_structure": "a calculated one from the Materials Project"}, "ground_state": {"method": "r²SCAN", "program": "our DFT code", "energy_above_hull_meV_per_atom": 31, "magnetic_order": "none"}, "notes_on_the_results": {"notes": ["Within 1.5 eV of the Fermi level the density of states, per eV and atom and averaged over about 0.1 eV, is highest (1.50) at −1.00 eV. It stays above half of that from −1.58 to −0.63 eV. Within 1.5 eV of the Fermi level it is lowest (0.21) at +0.25 eV.", "The remaining notes are on the crystal's structure and ground state.", "The crystal lies 31 meV per atom above another structure of this formula, one from our own calculations in space group Pnma."]}, "run_times": {"this_property": ["Our DFT code, r²SCAN single point with density of states (6 atoms, 1,452 k-points, 21×21×21 k-mesh for the density of states): 24 s on 16 vCPUs (AMD EPYC)."]}}